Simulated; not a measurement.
{"formula": "GdRu2Al10", "space_group": "Cmcm", "property": "relaxed structure and formation energy", "method": {"name": "r²SCAN", "program": "dft", "known_error": "On alloys and other crystals with few anions or none in our tests, it missed measured formation enthalpies by 0.05 eV per atom and volumes by 1.5% on average. Its competing phases and elements may have used one too. Put on one zero, their energies agreed within 0.13 meV per atom in nine of ten, but about one magnetic run in fifty ended in another state."}, "notes": ["A learned potential took the relaxation's first steps, and DFT finished it. No distortion of lower symmetry was looked for, except any that an order of spins or orbitals brings, so the crystal may be unstable against one.", "The hull is built from a list of measured and predicted phases of these elements, in the same method. Most of those were relaxed by a learned potential and then loosely by DFT, which in a few left the potential's cell as it was.", "In our tests the cohesive energies of 22 transition metals missed by 0.4 eV per atom on average, and a compound carries its elements' errors in proportion.", "The states at the Fermi level are averaged over about 0.1 eV.", "A label such as Al1 counts that element's sites, in the structure's order.", "The formation energy is relative to ferromagnetic hcp Gd, hcp Ru and fcc Al.", "Our list of phases has no other structure of this formula, so none was compared.", "r²SCAN can choose the wrong magnetic order in a metal."], "structure": {"cell": {"a": 9.032, "b": 10.213, "c": 9.096}, "sites": [["Gd", "4c", 0, 0.1258, 0.25], ["Ru", "8d", 0.25, 0.25, 0], ["Al", "8e", 0.2263, 0, 0], ["Al", "8f", 0, 0.1587, 0.6004], ["Al", "8f", 0, 0.377, 0.0503], ["Al", "8g", 0.1497, 0.6304, 0.25], ["Al", "8g", 0.2258, 0.3646, 0.25]], "relaxed_in": "r²SCAN", "before_relaxation": {"source": "a calculated one from the Materials Project", "space_group": "Cmcm", "cell": {"a": 9.027, "b": 10.212, "c": 9.093}, "sites": [["Gd", "4c", 0, 0.1259, 0.25], ["Ru", "8d", 0.25, 0.25, 0], ["Al", "8e", 0.2267, 0, 0], ["Al", "8f", 0, 0.1583, 0.6007], ["Al", "8f", 0, 0.3766, 0.0493], ["Al", "8g", 0.1499, 0.6309, 0.25], ["Al", "8g", 0.2249, 0.3649, 0.25]]}}, "values": {"formation_energy_eV_per_atom": -0.557, "energy_above_hull_meV_per_atom": 0, "cohesive_energy_eV_per_atom": 4.6, "band_gap_eV": 0.0, "states_at_fermi_level_per_eV_per_atom": 0.23, "unenhanced_sommerfeld_coefficient_mJ_per_K2_per_mol_of_atoms": 0.55, "density_g_per_cm3": 4.98, "volume_Å3_per_atom": 16.14, "magnetic_order": "antiferromagnetic", "kind_of_order_is_decided_in_this_method": true, "net_moment_μB_per_formula_unit": 0.0, "dimensions_of_bonding": 3, "is_polar": false, "nearest_neighbours_Å": {"Ru–Al": 2.56, "Al–Al": 2.62, "Gd–Al": 3.14}, "neighbours": {"Gd": "16 Al at 3.14 to 3.64 Å and 4 Ru at 3.45 Å", "Ru": "10 Al at 2.56 to 2.74 Å and 2 Gd at 3.45 Å [icosahedron]", "Al1": "2 Ru at 2.56 Å, 8 Al at 2.70 to 2.86 Å and 2 Gd at 3.32 Å [distorted icosahedron]", "Al2": "2 Ru at 2.61 Å, 8 Al at 2.62 to 2.88 Å and 2 Gd at 3.21 Å [distorted icosahedron]", "Al3": "8 Al at 2.62 to 3.05 Å, 2 Ru at 2.64 Å and 1 Gd at 3.14 Å", "Al4": "9 Al at 2.64 to 3.05 Å, 2 Ru at 2.74 Å and 1 Gd at 3.16 Å", "Al5": "2 Ru at 2.57 Å, 8 Al at 2.64 to 2.84 Å and 2 Gd at 3.18 and 3.64 Å"}, "lowest_mixture_of_other_formulas": [{"formula": "Ru4Al13", "space_group": "C2/m", "share_of_atoms": 0.594, "formation_energy_eV_per_atom": -0.57}, {"formula": "GdAl3", "space_group": "P6_3/mmc", "share_of_atoms": 0.308, "formation_energy_eV_per_atom": -0.454, "structure_is_from": "the Materials Project"}, {"formula": "RuAl6", "space_group": "Cmcm", "share_of_atoms": 0.098, "formation_energy_eV_per_atom": -0.346, "structure_is_from": "the Materials Project"}], "energy_above_that_mixture_meV_per_atom": -45}, "notes_on_the_results": {"notes": ["The relaxed crystal is itself among the listed phases, one from the Materials Project, and the Materials Project or the COD lists a sample in its space group."]}, "run_times": {"relaxation_and_ground_state": ["The learned potential PET-OMat, first guess at the structure, which DFT may not use (26 atoms): 8 s on 4 vCPUs (AMD EPYC).", "r²SCAN single point (26 atoms, 32 k-points, spin-polarised): 33 s on 4 vCPUs (AMD EPYC).", "r²SCAN single point, 13 runs (spin-polarised): from 12 s (26 atoms, 108 k-points, light settings) to 66 s (52 atoms, 64 k-points, light settings) on 16 vCPUs (AMD EPYC), summing to 7.7 min.", "r²SCAN relaxation (26 atoms, 108 k-points, spin-polarised, 5 steps): 26 s on 16 vCPUs (AMD EPYC).", "r²SCAN single point with band energies (52 atoms, 120 k-points, bands at 84 k-points, spin-polarised): 2.6 min on 16 vCPUs (AMD EPYC).", "Together these used 2.9 vCPU-hours."]}}